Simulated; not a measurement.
{"material": "AuPb₂ with Zn on 6 of 16 Pb sites", "family": "alloyed compounds of solder joints and wire bonds", "design": {"compound": "AuPb2", "pad_additive": "none", "pad_percent": 30, "solder_additive": "Zn", "solder_percent": 40}, "formula": "Au4Pb5Zn3", "started_from": "a measured structure of the plain compound (Wyckoff, Crystal Structures, volume 1, 1963; Crystallography Open Database 9009123)", "space_group_of_that_start": "I4/mcm", "method": "r²SCAN, at 0 K, with the cell and atoms relaxed and without spin–orbit coupling", "check_against_measurements": {"summary": "For plain compounds the change of volume passed its check against diffraction, where differences between two missed by 1.6 percentage points (root mean square, 106 crystals), or 2.1 for those of Fe and Co (19). So did an additive's effect on it in alloys without Fe or Co, missing by 0.8 in 10 series. The heat was compared with calorimetry on 52 crystals, and on 11 additions, whose effects it missed by 3.7 kJ for each mole of atoms, against a bar of 2.5, and the energy above rivals is unchecked.", "properties": {"change of volume": {"bar": "missed, with an error in an additive's effect of 1.01 percentage points in alloys with Fe or Co, the only ones that missed, against a bar of 1 and 1.7 for predicting no change", "least_change_taken_as_resolved": "2.2 percentage points"}, "heat of reaction": {"bar": "missed, with an error in a change of 11 kJ for each mole of atoms, against a bar of 8 and 27 for predicting no change", "least_change_taken_as_resolved": "11.1 kJ/mol of atoms"}}}, "warnings": "The compound is in the lowest of the ordered structures that were tried, which isn't always the one that is known, and it may form only when hot or under pressure. Most measured compounds of Cu, Ni, Fe and Co give out more heat than is calculated, so a positive heat needn't mean that one doesn't form. The rivals are the elements and a list of binary compounds, calculated in the same way, with no solid solutions or ternary compounds. Phonons aren't tested.", "volume_change_on_forming_from_the_solid_elements_percent": 3.11, "heat_of_formation_kJ_per_mole_of_atoms": -6.64, "energy_above_its_rivals_kJ_per_mole_of_atoms": 6.02, "rivals_lowest_mixture_by_shares_of_the_atoms": {"Pb": 0.167, "AuPb3": 0.333, "AuZn": 0.5}, "largest_move_of_an_atom_on_relaxing_angstrom": 1.8, "largest_strain_of_the_cells_shape_percent": 14.8, "passes_the_test_of_stability": false, "test_of_stability": "On relaxing, no atom moves by over 0.6 Å and the cell's shape strains by at most 12%. The crystal also lies at most 5 kJ for each mole of atoms above its rivals, or, if the compound without additives already lies above its own rivals, at most 5 kJ more than that.", "volume_cubic_angstrom_per_atom": 23.135, "density_g_per_cm3": 12.082, "structure_before_relaxing": {"cell_angstrom": [[8.9732, 0.0, 0.0], [-3.3514, 8.3239, 0.0], [-3.3514, -3.797, 7.4075]], "symbols": ["Au", "Au", "Pb", "Pb", "Pb", "Pb", "Au", "Au", "Pb", "Pb", "Zn", "Zn", "Au", "Au", "Pb", "Pb", "Pb", "Pb", "Au", "Au", "Zn", "Zn", "Zn", "Zn"], "fractional_positions": [[0.75, 0.75, 0.5], [0.75, 0.5, 0.25], [0.583, 0.125, 0.208], [0.417, 0.375, 0.292], [0.417, 0.792, 0.375], [0.583, 0.708, 0.125], [0.25, 0.0, 0.25], [0.25, 0.75, 0.0], [0.083, 0.375, 0.958], [0.917, 0.625, 0.042], [0.917, 0.042, 0.125], [0.083, 0.958, 0.875], [0.75, 0.25, 0.0], [0.75, 0.0, 0.75], [0.583, 0.625, 0.708], [0.417, 0.875, 0.792], [0.417, 0.292, 0.875], [0.583, 0.208, 0.625], [0.25, 0.5, 0.75], [0.25, 0.25, 0.5], [0.083, 0.875, 0.458], [0.917, 0.125, 0.542], [0.917, 0.542, 0.625], [0.083, 0.458, 0.375]]}, "structure_after_relaxing": {"cell_angstrom": [[8.284, -0.4828, -0.463], [-3.6046, 8.8496, 0.7742], [-3.3212, -3.2501, 7.7155]], "symbols": ["Au", "Au", "Pb", "Pb", "Pb", "Pb", "Au", "Au", "Pb", "Pb", "Zn", "Zn", "Au", "Au", "Pb", "Pb", "Pb", "Pb", "Au", "Au", "Zn", "Zn", "Zn", "Zn"], "fractional_positions": [[0.82104, 0.77862, 0.55331], [1.00559, 0.62861, 0.43488], [0.60939, 0.12934, 0.21341], [0.47503, 0.42096, 0.30744], [0.39159, 0.78317, 0.38642], [0.64113, 0.78208, 0.16328], [0.21675, -0.00134, 0.24043], [0.21421, 0.75819, 0.01232], [0.15059, 0.42617, 0.9425], [0.84941, 0.57383, 0.0575], [0.94396, 0.07188, 0.09976], [0.05604, 0.92812, 0.90024], [0.78579, 0.24181, -0.01232], [0.78325, 0.00134, 0.75957], [0.52497, 0.57904, 0.69256], [0.39061, 0.87066, 0.78659], [0.35887, 0.21792, 0.83672], [0.60841, 0.21683, 0.61358], [-0.00559, 0.37139, 0.56512], [0.17896, 0.22138, 0.44669], [0.10944, 0.93271, 0.47329], [0.89056, 0.06729, 0.52671], [0.91842, 0.58193, 0.69091], [0.08158, 0.41807, 0.30909]]}, "additives_sites": "One ordered arrangement, the lowest that the learned potential PET-MAD found on relaxing candidates. It also gave the starting volume.", "unused_percentage": "Where the design's additive is \"none\", nothing is added, and the percentage beside it has no effect.", "run_times": ["search of arrangements with the learned potential PET-MAD (24 atoms): 97 s on 16 vCPUs (AMD EPYC).", "r²SCAN relaxation of the cell (24 atoms): 1,458 s on 16 vCPUs (AMD EPYC).", "r²SCAN relaxation of the cell (24 atoms): 532 s on 60 vCPUs (AMD EPYC).", "r²SCAN bands in the DFT code (24 atoms): 56 s on 60 vCPUs (AMD EPYC)."]}